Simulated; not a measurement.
{"formula": "Pd7Se4", "space_group": "P2_12_12", "property": "vacancy", "of": {"defect": "Se vacancy", "site": ["Se", "2a", 0, 0, 0.6717], "charge": 0}, "method": {"name": "r²SCAN supercell, relaxed in a fixed cell", "program": "dft", "known_error": "In 25 pure metals the vacancy's energy was 0.3 eV from the measured one on average and up to 1.1 eV off; no alloy or metallic compound was checked, and of magnetic compounds only two oxides, whose O vacancies were 0.3 and 0.9 eV too high."}, "notes": ["It is in a supercell of 88 atoms that repeats every 12.5 Å.", "In the compound the chemical potential of Se is at most its element's, and wherever it is lower, the vacancy costs less by as much.", "An element's sites are numbered in the order in which the structure lists them."], "values": {"formation_energy_with_its_atom_put_in_its_element_eV": 2.05, "the_same_with_no_atom_moved_eV": 2.25, "element_as": "trigonal Se (space group P3_121)", "change_of_net_moment_muB": 0.0}, "structure": {"cell": {"a": 7.038, "b": 10.36, "c": 5.3}, "sites": [["Pd", "2a", 0, 0, 0.177], ["Pd", "4c", 0.0865, 0.2263, 0.4935], ["Pd", "4c", 0.1259, 0.6328, 0.8378], ["Pd", "4c", 0.1888, 0.4172, 0.1482], ["Se", "2a", 0, 0, 0.6717], ["Se", "2b", 0, 0.5, 0.4999], ["Se", "4c", 0.1746, 0.7803, 0.1843]], "relaxed_in": "r²SCAN", "starting_structure": "a calculated one from the Materials Project"}, "ground_state": {"method": "r²SCAN", "program": "dft", "energy_above_hull_meV_per_atom": 0, "magnetic_order": "none"}, "notes_on_the_results": {"notes": ["Of the sites that DFT relaxed, the cheapest is Se1.", "Relaxing moves the nearest atoms: 6 Pd by between 1.08 Å inwards and 0.05 Å outwards. The distances that shorten by 0.4 Å or more, to under 3.6 Å, are 1 Pd–Pd from 4.71 to 2.82 Å, 2 Pd–Pd from 4.05 to 2.95 Å, 2 Pd–Pd from 3.69 to 2.99 Å, 2 Pd–Pd from 4.28 to 3.25 Å and 2 Pd–Se from 3.93 to 3.47 Å.", "A learned potential (PET-OMat) gave DFT its first guesses. It also pushed the atoms around this vacancy to look for other minima, and the lowest that it reached in that way led DFT to the form that counts. Such a search can miss a still lower one. Also relaxed: Se1 from its first guess, 0.05 eV higher (its largest move is Pd's 0.15 Å); Se2 from a pushed guess, 0.35 eV higher (its largest move is Pd's 1.79 Å and its shortest new contact is Pd–Pd at 2.62 Å); Se2 from its first guess, 0.40 eV higher (its largest move is Pd's 0.17 Å); Se3 from a pushed guess, 0.55 eV higher; Se3 from its first guess, 0.70 eV higher. Part of that comparison is only on the relaxation's coarser k-points."]}, "run_times": {"this_property": ["The learned potential PET-OMat, relaxations of a supercell with a vacancy (87 atoms, 3 defect positions): 80 s on 16 vCPUs (AMD EPYC).", "r²SCAN relaxation in a fixed cell, 8 runs (16 k-points): from 2.9 min to 4.8 min (both of those: 87 atoms, 4 steps) on 16 vCPUs (AMD EPYC), summing to 30 min.", "r²SCAN single point, 20 runs: from 83 s (22 atoms, 420 k-points) to 8.4 min (87 atoms, 105 k-points) on 16 vCPUs (AMD EPYC), summing to 1.7 h.", "r²SCAN single point (22 atoms, 64 k-points): 71 s on 4 vCPUs (AMD EPYC).", "Together these used 35 vCPU-hours.", "Its runs, timed or not, include those on the perfect crystal, but not any shared ones behind its element's energy."]}}